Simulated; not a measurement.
{"formula": "C9H21P", "space_group": "P-1", "property": "effective masses", "method": {"name": "r²SCAN+rVV10 without spin–orbit coupling or phonons, as the bare bands' conductivity masses, averaged over each edge's carriers at 300 K", "program": "The DFT code and BoltzTraP2 26.3.1"}, "notes": ["A carrier's mass is the harmonic mean over directions.", "The distance to the next band is the least at one k-point, among the states within 0.1 eV of the edge.", "Values are capped at 50 mₑ. A heavier mass is only rough, and the interpolation's noise can make it far too light.", "Coordinates of k are in the reciprocal axes of the conventional cell.", "The remaining notes are on the crystal's structure and ground state.", "In a crystal of molecules, the gap in r²SCAN+rVV10 was typically 35 to 45% narrower than by G₀W₀ in our tests."], "caution": "Some of these results are doubtful; see the notes after them.", "values": {"electron_mass_mₑ": 1.9, "electron_masses_by_direction_mₑ": {"at 16° from [10−1]": 1.2, "at 15° from b": 2.1, "at 33° from [111]": 3.4}, "electron_density_of_states_mass_mₑ": 2.9, "effective_density_of_conduction_states_at_300_K_per_cm3": 1.2e+20, "conduction_bottom_at": "near k = (0.17, 0.46, −0.28)", "distance_to_the_next_conduction_band_eV": 0.12, "hole_mass_mₑ": 3.1, "hole_masses_by_direction_mₑ": {"along a": 1.0, "across that direction": "over 50"}, "hole_density_of_states_mass_mₑ": 7.1, "effective_density_of_valence_states_at_300_K_per_cm3": 4.7e+20, "valence_top_at": "zone-boundary point k = (0.5, 0, 0)", "distance_to_the_next_valence_band_eV": 0.04}, "structure": {"cell": {"a": 5.468, "b": 7.825, "c": 11.693, "alpha": 95.89, "beta": 94.71, "gamma": 93.36}, "sites": [["C", "2i", 0.0079, 0.0949, 0.2414], ["C", "2i", 0.0288, 0.5384, 0.7519], ["C", "2i", 0.2216, 0.3258, 0.4367], ["C", "2i", 0.2255, 0.3823, 0.9109], ["C", "2i", 0.2385, 0.5419, 0.8469], ["C", "2i", 0.2491, 0.1015, 0.1844], ["C", "2i", 0.2559, 0.1855, 0.517], ["C", "2i", 0.2821, 0.9336, 0.1106], ["C", "2i", 0.4727, 0.2291, 0.6078], ["H", "2i", -0.0003, -0.0153, 0.2921], ["H", "2i", 0.0269, 0.4191, 0.6936], ["H", "2i", 0.0557, 0.3728, 0.9535], ["H", "2i", 0.0864, 0.1637, 0.559], ["H", "2i", 0.1484, 0.9298, 0.8245], ["H", "2i", 0.1494, 0.4636, 0.2112], ["H", "2i", 0.1392, 0.9101, 0.0386], ["H", "2i", 0.2057, 0.4498, 0.4879], ["H", "2i", 0.2356, 0.6579, 0.9078], ["H", "2i", 0.228, 0.2658, 0.8509], ["H", "2i", 0.2549, 0.2079, 0.1305], ["H", "2i", 0.2826, 0.0634, 0.4665], ["H", "2i", 0.2698, 0.8238, 0.161], ["H", "2i", 0.3798, 0.3826, 0.9764], ["H", "2i", 0.3843, 0.3419, 0.389], ["H", "2i", 0.4041, 0.129, 0.2505], ["H", "2i", 0.4146, 0.5532, 0.8088], ["H", "2i", 0.3564, 0.7546, 0.4335], ["H", "2i", 0.4604, 0.9352, 0.0749], ["H", "2i", 0.4501, 0.3495, 0.661], ["H", "2i", 0.4913, 0.1272, 0.6645], ["P", "2i", 0.0636, 0.7163, 0.6607]], "relaxed_in": "r²SCAN+rVV10", "starting_structure": "a measured one from the Crystallography Open Database"}, "ground_state": {"method": "r²SCAN+rVV10", "program": "dft", "energy_above_hull_meV_per_atom": 45, "magnetic_order": "none"}, "notes_on_the_results": {"notes": ["Holes, whose edge lies at the zone-boundary point k = (0.5, 0, 0): 1.04 mₑ along a and over 350 across that direction, with a harmonic mean of 3.11. Their density-of-states mass, with all bands and valleys, is 7.08 mₑ. At the edge's own wavevector, the next band lies 0.07 eV lower. Among the states within 0.1 eV of the edge, that vertical distance falls to about 0.04 eV.", "The remaining notes are on the crystal's structure and ground state.", "Its volume ends 7% smaller than in the measured structure from which it began. The calculation leaves out thermal and zero-point expansion."], "on_the_method": {"known_error": "We have no test on crystals of molecules or on bands as narrow as its holes', whose masses depend strongly on the functional, and whose real carriers often hop as small polarons."}}, "run_times": {"this_property": ["r²SCAN+rVV10 single point with band energies, 7 runs (62 atoms, 20 k-points): from 6 s (bands at 2 k-points) to 29 s (bands at 320 k-points) on 16 vCPUs (AMD EPYC), summing to 2.0 min.", "BoltzTraP2, band interpolation and Boltzmann transport (62 atoms, 5 bands, 593 irreducible k-points): 25 s on 4 vCPUs (AMD EPYC).", "Together these used 34 vCPU-minutes."]}}